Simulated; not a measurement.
{"formula": "V5Ir4Pt", "space_group": "P4/mmm", "property": "altermagnetism and spin splitting", "method": {"name": "r²SCAN", "program": "dft", "known_error": "Its classing of a given order agreed with a second analysis for all 137 antiferromagnets in our tests, so it is as sure as the calculated order and structure."}, "notes": ["The values leave out spin–orbit coupling."], "caution": "The crystal's structure or ground state is in some doubt; see the notes after the results.", "structure": {"cell": {"a": 2.732, "c": 18.444}, "sites": [["V", "1a", 0, 0, 0], ["V", "2g", 0, 0, 0.198], ["V", "2g", 0, 0, 0.3951], ["Ir", "2h", 0.5, 0.5, 0.0987], ["Ir", "2h", 0.5, 0.5, 0.2963], ["Pt", "1d", 0.5, 0.5, 0.5]], "relaxed_in": "r²SCAN", "starting_structure": "a calculated one from the Alexandria database"}, "values": {"is_altermagnet": false, "largest_spin_moment_within_a_sphere_μB": 0.68}, "ground_state": {"method": "r²SCAN", "program": "dft", "energy_above_hull_meV_per_atom": 48, "magnetic_order": "antiferromagnetic"}, "notes_on_the_results": {"notes": ["In the calculated order, spins are opposed in all of the V3–V3 pairs at 2.73 Å and in none at 3.86 Å. An element's sites are numbered as they come in the structure. The real crystal's pattern can be another.", "It isn't an altermagnet, since a translation takes one spin's atoms to the other's, which makes the two spins' bands the same at every k-point. None of the orders that were searched is one.", "The remaining notes are on the crystal's structure and ground state.", "DFT often gives a metal weak moments that the real one lacks, so this one's may not be real."]}}